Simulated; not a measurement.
{"formula": "CdSnP14", "space_group": "Pnma", "property": "spin–orbit splittings at the band edges", "method": {"name": "r²SCAN with spin–orbit coupling", "program": "dft", "known_error": "In our tests on 11 semiconductors with no atom heavier than tellurium, r²SCAN's split-off energies were typically 5% under the measured ones (in Carrier and Wei, arXiv:cond-mat/0403409), while its gaps are usually too narrow, and its spin splittings have had only one test against measurement (Sakano et al., arXiv:1205.3005)."}, "notes": ["The bands, and so the gap, were made self-consistent with spin–orbit coupling, with no atom moved.", "The crystal has an inversion, which with time reversal keeps every level twofold, so no band's spins are split.", "Coordinates of k are in the reciprocal axes of the conventional cell.", "The remaining notes are on the crystal's structure and ground state.", "The gap in r²SCAN is typically 20 to 30% too narrow, by our tests."], "values": {"r²SCAN_gap_without_the_coupling_eV": 1.58, "r²SCAN_gap_with_the_coupling_eV": 1.58, "valence_top_at": "near k = (0.04, 0.4, 0.02)", "conduction_bottom_at": "near k = (0.25, 0, 0.17)", "valence_spin_splitting_meV": 0, "valence_spin_splitting_coefficient_α_eV_Å": 0, "conduction_spin_splitting_meV": 0, "conduction_spin_splitting_coefficient_α_eV_Å": 0}, "structure": {"cell": {"a": 13.253, "b": 9.841, "c": 11.062}, "sites": [["Cd", "4c", 0.1792, 0.25, -0.0044], ["Sn", "4c", 0.3315, 0.25, 0.6002], ["P", "4c", 0.0267, 0.25, 0.8372], ["P", "4c", 0.0904, 0.25, 0.393], ["P", "4c", 0.3281, 0.25, 0.8439], ["P", "4c", 0.452, 0.25, 0.2237], ["P", "8d", 0.024, 0.5758, 0.8473], ["P", "8d", 0.0594, 0.082, 0.7115], ["P", "8d", 0.0808, 0.5784, 0.4102], ["P", "8d", 0.139, 0.0458, 0.1356], ["P", "8d", 0.18, 0.0763, 0.3251]], "relaxed_in": "r²SCAN", "starting_structure": "a calculated one from the Materials Project"}, "ground_state": {"method": "r²SCAN", "program": "dft", "energy_above_hull_meV_per_atom": 0, "magnetic_order": "none"}, "notes_on_the_results": {"notes": ["Without the coupling, neither edge is a threefold level that lies clear of the other bands, so no split-off energy is given."]}, "run_times": {"this_property": ["r²SCAN+SOC single point with band energies (64 atoms, 8 k-points, with a search for the band edges over many further k-points): 96 s on 16 vCPUs (AMD EPYC)."]}}